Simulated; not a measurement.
{"formula": "CeRu2Si2", "space_group": "I4/mmm", "property": "orbital make-up of the electronic states", "method": {"name": "r²SCAN, with Löwdin's projections of the states", "program": "our DFT code", "known_error": "In our tests on 61 crystals, our DFT code and VASP agreed within 0.05 eV on a centre and 1 point on a share nine times in ten, but another choice of orbitals often changes a share by 10 to 60% of itself, and typically moves a centre by 0.1 eV, or by 0.3 for an early metal's d and 0.7 for a metal's p."}, "notes": ["Our DFT code projects the states on free atoms' orbitals, made orthogonal by Löwdin's method, and our own script averages over energy, so counts and shares are approximate.", "A shell's centre is the mean energy of the middle 80% of its filled states, over all its element's atoms, and its marks are the means around their 10% and 90% points. Its count includes its share of the bonds, so a formally empty shell has one too.", "Energies are from the Fermi level, and states are counted down to −12 eV, or −17 for Ce 5d and Si 3p. A shell may have gaps between its marks, so its centre is a mean and needn't be a level. Weight in a distant band can pull a mark far out, and the centre too.", "Densities of states are of both spins, and are converged to about 5%, except beside narrow peaks and in dips. Those at the Fermi level are averaged over about 0.1 eV, so beside a steep edge they take in its tail.", "The rest of the states lies in shells that aren't named, such as most elements' outer s, or in no orbital, as between the atoms. Most metals' empty p shells aren't projected on, so their neighbours' counts and shares take in part of that weight.", "The d shell of Ce is wide enough to take in part of the neighbours' states, so its weight in the filled states and at the Fermi level can be too high.", "These states are calculated without spin–orbit coupling, which would split Ce 4f.", "The remaining notes are on the crystal's structure and ground state.", "r²SCAN leaves the 4f electron of trivalent Ce at the Fermi level, which can make an insulator a metal. A partly filled 4f shell has several states in r²SCAN, and a calculation can end in one that is up to 0.1 eV per atom above the lowest.", "r²SCAN can give a metal moments that are too large, or that the real one lacks, and can choose the wrong order."], "values": {"filled_shells": {"Ce 5d": {"electrons_per_atom": 2.2, "centre_eV": -2.73, "lower_mark_eV": -7.4, "upper_mark_eV": -0.3}, "Ce 4f": {"electrons_per_atom": 1.1, "centre_eV": -0.54, "lower_mark_eV": -2.4, "upper_mark_eV": -0.1}, "Ru 4d": {"electrons_per_atom": 7.5, "centre_eV": -2.51, "lower_mark_eV": -5.0, "upper_mark_eV": -0.9}, "Si 3p": {"electrons_per_atom": 2.6, "centre_eV": -3.4, "lower_mark_eV": -5.5, "upper_mark_eV": -1.1}}, "states_at_the_fermi_level_per_eV_per_atom": 0.64, "mean_states_per_eV_per_atom_in_ranges_from_the_fermi_level": {"−1.5 to 0 eV": 0.88, "−0.3 to 0 eV": 0.84, "0 to 0.3 eV": 0.55, "0 to 1.5 eV": 1.73}, "shares_at_the_fermi_level_percent": {"Ce 4f": 37, "Ru 4d": 25, "Ce 5d": 15, "Si 3p": 13, "the rest": 10}, "states_at_the_fermi_level_per_eV_per_atom_of_its_element": {"Ce 5d": 0.47, "Ce 4f": 1.19, "Ru 4d": 0.4, "Si 3p": 0.2}}, "structure": {"cell": {"a": 4.201, "c": 9.72}, "sites": [["Ce", "2a", 0, 0, 0], ["Ru", "4d", 0, 0.5, 0.25], ["Si", "4e", 0, 0, 0.3644]], "relaxed_in": "r²SCAN", "starting_structure": "a measured one from the Crystallography Open Database"}, "ground_state": {"method": "r²SCAN", "program": "our DFT code", "energy_above_hull_meV_per_atom": 0, "magnetic_order": "ferromagnetic"}, "notes_on_the_results": {"notes": ["Within 1.5 eV of the Fermi level the density of states, per eV and atom and averaged over about 0.1 eV, is highest (5.15) at +1.35 eV. Within 1.5 eV of the Fermi level it is lowest (0.52) at −0.65 eV."]}, "run_times": {"this_property": ["Our DFT code, r²SCAN single point with density of states (5 atoms, 9×9×9 k-mesh, 17×17×17 k-mesh for the density of states, spin-polarised): 26 s on 16 vCPUs (AMD EPYC)."]}}